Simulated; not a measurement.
{"formula": "ScPSe", "space_group": "P4/nmm", "property": "Bader charges", "method": {"name": "r²SCAN, with Bader's analysis of the density", "program": "our DFT code", "known_error": "In our tests on over 100 crystals, our DFT code's and VASP's mean charges of an element differed by 0.01 e in the median, and by about 0.3 e at most, in perchlorates, where our DFT code's match a calculation with all the electrons."}, "notes": ["A Bader charge is not an oxidation state: in a salt it's usually smaller, and in an alloy it also counts how the atoms share the space.", "Our own script averages the atoms' charges, and gives any maximum of the density on a bond between two like atoms of a non-metal or metalloid to those atoms.", "Electrons between the atoms, as in an electride, count as an atom's unless the density has a maximum there."], "values": {"mean_charges_e": {"Sc": 1.72, "P": -0.59, "Se": -1.13}, "mean_basin_volumes_Å3": {"Sc": 10.3, "P": 18.9, "Se": 25.6}}, "structure": {"origin_choice": 2, "cell": {"a": 3.599, "c": 8.457}, "sites": [["Sc", "2c", 0.25, 0.25, 0.2593], ["P", "2a", 0.75, 0.25, 0], ["Se", "2c", 0.25, 0.25, 0.6297]], "relaxed_in": "r²SCAN", "starting_structure": "a calculated one from the Alexandria database"}, "ground_state": {"method": "r²SCAN", "program": "our DFT code", "energy_above_hull_meV_per_atom": 83, "magnetic_order": "none"}, "run_times": {"this_property": ["Our DFT code, r²SCAN single point with Bader charges (6 atoms, 784 k-points): 18 s on 4 vCPUs (Intel Xeon)."]}}